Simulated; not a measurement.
{"formula": "SrIrPdIn2", "space_group": "P4/nmm", "property": "Mössbauer parameters", "of": {"nucleus": "193Ir"}, "method": {"name": "r²SCAN", "program": "dft", "known_error": "These runs use's own PAW data, which differ from the ground state's."}, "notes": ["Spin–orbit coupling is left out, which can move the gradients at and beside Ir and In. In our tests it moved some heavy elements' by next to nothing, and Bi's in Bi₂Se₃ by over half."], "structure": {"origin_choice": 2, "cell": {"a": 4.579, "c": 10.936}, "sites": [["Sr", "2c", 0.25, 0.25, 0.249], ["Ir", "2c", 0.25, 0.25, 0.6336], ["Pd", "2a", 0.75, 0.25, 0], ["In", "2b", 0.75, 0.25, 0.5], ["In", "2c", 0.25, 0.25, 0.8739]], "relaxed_in": "r²SCAN", "starting_structure": "a calculated one from the Open Quantum Materials Database"}, "values": {"sites": {"Ir": {"isomer_shift_mm_per_s": 0.44, "quadrupole_splitting_mm_per_s": -1.28, "Vzz_1e21_V_per_m2": -8.33, "asymmetry": 0, "Vzz_axis": "along c (towards a neighbouring In)"}}}, "ground_state": {"method": "r²SCAN", "program": "dft", "energy_above_hull_meV_per_atom": 39, "magnetic_order": "none"}, "notes_on_the_results": {"notes": ["The parameters are for atoms at rest. Velocities are for the γ ray of 73 keV. The splitting has the sign of eQVzz, for the ground level's tabulated quadrupole moment Q of +751 mb (Stone, IAEA, INDC(NDS)-0833, 2021).", "By Löwdin's projections in the DFT code, Ir's d orbitals hold 8.30 electrons, and dxy + dx²−y² − (dxz + dyz)/2 − dz² is +0.07, with z along the axis of Vzz. These counts move charge from anions to cations, so they compare only between sites with like neighbours, and to about 0.03 electron. A positive imbalance makes Vzz more positive, but uneven p orbitals, which aren't counted, often outweigh it.", "The isomer shift is against Ir metal, from the density at the nucleus by a straight line that is fitted to the measured shifts of 7 sites. So few sites make the known error itself unsure, and five of them are complex ions, which we calculated in salts of our own choice."]}, "run_times": {"this_property": ["r²SCAN single point with electric field gradients (10 atoms, 1,690 k-points): 2.2 min on 4 vCPUs (Intel Xeon).", "r²SCAN single point with electric field gradients on a coarser k-mesh as a check (10 atoms, 784 k-points): 46 s on 4 vCPUs (Intel Xeon).", "r²SCAN single point (10 atoms, 384 k-points): 19 s on 4 vCPUs (AMD EPYC).", "Together these used 13 vCPU-minutes."]}}